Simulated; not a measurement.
{"step": "MoBr* → Mo* + Br*", "face": "hexagonal MoSi₂(10-11)", "about": "Part of a network of reactions for the thermal atomic layer deposition of MoSi2 on itself. The slab was cut from the crystal at rev-vdW-DF2's lattice (a = 4.612, c = 6.600 Å), and is 6.8 Å thick, with its lowest 45% of atoms held and Si outermost. In rev-vdW-DF2 it had the lowest surface energy, by only 0.7%, of 24 endings of 6 low-index faces that aren't polar, each in its smallest cell, at chemical potentials midway between those of the film's equilibria with its two neighbouring solids. In rev-vdW-DF2's tests of this slab with Cl, CO and an adatom, a finer k-mesh than the energies' moved an energy of adsorption by up to 0.02 eV (1.5%), a wider cell (where the site was the same) by 0.02 eV (1.3%), and more held layers by 0.03 eV (2.0%), where the percentages are of those energies' mean size. The solid MoSi2 of a cycle's reactions is the usual form, against which this one's static energy is +0.028 eV an atom in rev-vdW-DF2. The film is taken to be this form of the crystal, though it may grow in another, or be amorphous.", "method": "Plane-wave PAW DFT in our DFT code. rev-vdW-DF2 made the structures and vibrations, from starts that learned potentials proposed, and r²SCAN+rVV10, optB88-vdW and RPBE are single points on those structures. optB88-vdW is close kin to rev-vdW-DF2, so their agreement shows little, and RPBE has no dispersion, so it binds large fragments too weakly. A star marks what is adsorbed. Each fragment is alone in its cell on a clean face, where a film that grows is crowded and rough. Energies are electronic, with no zero-point energy unless they say so. The slab is Mo18Si42, with its lowest 27 atoms held, in a cell of 1.07 nm² by 22.5 Å, with a dipole correction. Its k-mesh is 2×2 shifted for structures and 3×3 for energies, which are extrapolated from a Gaussian smearing of 0.2 eV. Each energy had a search for lower electronic states. rev-vdW-DF2's also tested for a magnet, and the other methods have spin only where it found one. Wavenumbers are with the slab held still, so by the reduced mass the stretch of a bond to one of its atoms is too low, by up to about half where that atom is much the lighter. Reactants and products are each at their lowest found, and apart, from runs that aren't among those timed here. Atoms count as bonded within 1.22 times the sum of their covalent radii plus 0.1 Å, and hollows of different stacking aren't told apart.", "search": "The learned potential PET-MAD began 18 scans and 40 guesses with the bonds half made, and refined the lowest, which it also tried at 24 other places. Another learned potential climbed from 32 copies of the lowest tops. DFT tried 1 of the lowest paths, and a lower one may exist. Moves between sites and conformers are taken to be faster than the step. One calculator jumped between all these structures, which is the likely cause of any warning on its trajectory's energy.", "known_errors": ["Against 15 barriers of small molecules on Ru, Rh, Ir and NiAl, derived from measurements (three are those of functionals that match molecular beams, one of them RPBE), the mean absolute error was 0.41 eV (46% of the mean size) in rev-vdW-DF2, 0.50 (55%) in r²SCAN+rVV10, 0.35 (39%) in optB88-vdW and 0.16 (18%) in RPBE. On average rev-vdW-DF2 put the 7 from the gas 0.56 eV (77%) too low, the 5 splittings on the surface 0.29 eV (31%) too low and the 3 recombinations 0.28 eV (22%) too high. In rev-vdW-DF2, 29 differences between them of over 0.2 eV (0.87 on average) were 58% off, and 86% had the right sign. So rev-vdW-DF2 missed our pass mark (0.2 eV and 25%, with differences under 50% off and 85% right in sign). RPBE met it. Trends between faces are barely tested. No measured case had a halogen, a precursor or a large ligand, or was on Mo or a silicide.", "In all 26 whole reactions that were checked against tabulated enthalpies (of metal halides, carbonyls and RuO₄), all four methods put the way from the gaseous precursor to the film too far uphill, by a mean 1.6 to 1.9 eV a molecule (47% to 57% of the mean size). Their spread doesn't show this error, and how it's shared among the steps is unknown.", "A random 162 steps were searched again on PET-MAD alone, about three times as hard and from another seed. In rev-vdW-DF2 its top was over 0.1 eV lower (about 14% of a typical barrier) in 24, and that much higher in 11. Only 10 of the lower ones were converged saddles that lead to the products, and those were at most 0.5 eV lower.", "As a test of the program alone, VASP made r²SCAN+rVV10 single points on the same structures for 1099 steps of smaller fragments without spin. Its barriers differed from our DFT code's by a mean 0.004 eV (0.6% of their mean size), and by at most 0.03."], "outcome": "On the lowest proposed path DFT found no saddle, and its products relaxed straight back to the reactants. The path may rise further, so the barrier is a lower bound for it. The top is no stationary point: DFT relaxed it with its reacting coordinates held where PET-MAD's path was highest, and with springs on any other bond within the adsorbate that was about to part.", "top_above_the_reactants_eV": {"rev-vdW-DF2": 0.75, "r²SCAN+rVV10": 0.87, "optB88-vdW": 0.72, "RPBE": 0.95, "range": "0.23 eV, 28% of their mean size (0.15 eV without RPBE)"}, "reaction_energy_eV": {"rev-vdW-DF2": 0.72, "r²SCAN+rVV10": 0.92, "optB88-vdW": 0.69, "RPBE": 0.99, "range": "0.30 eV, 36% of their mean size (0.23 eV without RPBE)", "signs": "agree"}, "rates": {"about": "By transition-state theory, at kT/h over the highest in free energy of the top and the two sides, with no tunnelling, diffusion or count of equivalent paths. Where two fragments meet, a constant is per site, and is to be multiplied by both coverages. The adsorbate's atoms vibrate harmonically on a rigid slab, with imaginary modes and those under 50 cm⁻¹ raised to that, which understates the entropy of what is loosely bound.", "°C": [200, 300, 400], "forward": {"rev-vdW-DF2_zero_point_change_to_the_top_eV": -0.02, "rev-vdW-DF2_prefactor_over_the_top_at_300_°C_per_s": "3.7e+12", "log10_rate_constant_per_s": {"rev-vdW-DF2": [4.7, 6.1, 7.1], "r²SCAN+rVV10": [3.2, 5.0, 6.2], "optB88-vdW": [5.1, 6.4, 7.3], "RPBE": [2.5, 4.4, 5.6], "range": [2.6, 2.0, 1.7], "range_without_RPBE": [1.9, 1.4, 1.1]}}, "backward": {"rev-vdW-DF2_zero_point_change_to_the_top_eV": -0.01, "rev-vdW-DF2_prefactor_over_the_top_at_300_°C_per_s": "4.5e+12", "log10_rate_constant_per_s": {"rev-vdW-DF2": [12.3, 12.4, 12.5], "r²SCAN+rVV10": [13.0, 13.1, 13.1], "optB88-vdW": [12.4, 12.5, 12.5], "RPBE": [13.0, 13.1, 13.0], "range": [0.7, 0.7, 0.6], "range_without_RPBE": [0.7, 0.7, 0.6]}}}, "in_rev-vdW-DF2": {"apart": {"MoBr*": "Mo to 2 Mo and 3 Si", "Mo*": "Mo to 2 Mo and 4 Si", "Br*": "Br to 1 Mo and 1 Si"}, "along_the_path": {"before": {"eV_against_the_top_on_the_structures_mesh": -0.32, "parting_Mo1–Br2_Å": 2.7, "bonded": "Mo to 1 Mo and 4 Si; Br to 1 Mo and 1 Si"}, "top": {"eV_against_the_top_on_the_structures_mesh": 0.0, "parting_Mo1–Br2_Å": 2.8, "bonded": "Mo to 1 Mo and 4 Si"}}, "at_the_top": {"bonds_to_the_slab_Å": {"Mo1–Mo(s)": [2.41], "Mo1–Si(s)": [2.42, 2.52, 2.53, 2.74]}, "own_bonds_Å": {"Mo1–Br2": 2.8}, "bader_charge_e": -0.21, "bader_charges_e": {"Mo1": 0.31, "Br2": -0.52}, "work_function_eV": {"clean": 5.07, "with_it": 4.96}, "d_band_centre_of_the_bonded_atoms_when_clean_eV": -0.28, "largest_move_of_a_slab_atom_Å": 0.75, "wavenumbers_cm-1": "41i 55 96 109 187 226", "structure_Å": "Mo1 0.00 0.00 0.64; Br2 -1.35 2.20 1.75; Mo(s) 0.20 0.85 -1.60; Si(s) 1.25 -1.54 -0.92; Si(s) -2.06 -0.49 -0.53; Si(s) 2.42 0.52 0.15; Si(s) -0.77 -2.57 0.09"}}, "notes": ["In r²SCAN+rVV10, RPBE the top lies below the reactants or the products, so the barrier is only the rise to the higher of those."], "notes_on_the_results": {"doubts": ["Br* moves an atom of the slab by 0.8 Å, so it doesn't simply lie on the face as that was cut."]}, "run_times": ["a search for a fragment's poses with the learned potential PET-MAD (62 atoms): 148 s on 16 vCPUs (Intel Xeon).", "a search for a step's saddles with the learned potential PET-MAD (62 atoms): 830 s on 16 vCPUs (AMD EPYC).", "rev-vdW-DF2 search for a saddle and its ends in our DFT code, with the learned potential PET-MAD choosing the steps, 2 runs (62 atoms): 238 to 1,989 s each on 16 vCPUs (Intel Xeon).", "rev-vdW-DF2 relaxation of a slab in our DFT code (60 atoms): 35 s on 16 vCPUs (Intel Xeon).", "rev-vdW-DF2 single point on a slab in our DFT code, with a search for lower electronic states, 3 runs (60 to 62 atoms): 17 to 202 s each on 16 vCPUs (AMD EPYC).", "r²SCAN+rVV10 single point on a slab in our DFT code, with a search for lower electronic states, 2 runs (60 to 62 atoms): 61 to 150 s each on 16 vCPUs (AMD EPYC, Intel Xeon).", "optB88-vdW single point on a slab in our DFT code, with a search for lower electronic states, 2 runs (60 to 62 atoms): 36 to 101 s each on 16 vCPUs (Intel Xeon).", "RPBE single point on a slab in our DFT code, with a search for lower electronic states, 2 runs (60 to 62 atoms): 23 to 34 s each on 16 vCPUs (AMD EPYC, Intel Xeon).", "searches for saddles and their ends with a learned potential, and not DFT (62 atoms): 19 s on one shared H100.", "rev-vdW-DF2 force constants of an adsorbate by finite differences in our DFT code (62 atoms): 337 s on 16 vCPUs (Intel Xeon)."]}